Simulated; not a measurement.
{"formula": "Sn2OBrF", "space_group": "Cmme", "property": "Bader charges", "method": {"name": "r²SCAN, with Bader's analysis of the density", "program": "our DFT code", "known_error": "In our tests on over 100 crystals, our DFT code's and VASP's mean charges of an element differed by 0.01 e in the median, and by about 0.3 e at most, in perchlorates, where our DFT code's match a calculation with all the electrons."}, "notes": ["A Bader charge is not an oxidation state: in a salt it's usually smaller, and in an alloy it also counts how the atoms share the space.", "Our own script averages the atoms' charges, and gives any maximum of the density on a bond between two like atoms of a non-metal or metalloid to those atoms.", "The values leave out spin–orbit coupling.", "The remaining notes are on the crystal's structure and ground state.", "The gap in r²SCAN is typically 20 to 30% too narrow, by our tests."], "values": {"mean_charges_e": {"Sn": 1.44, "O": -1.34, "Br": -0.7, "F": -0.83}, "mean_basin_volumes_Å3": {"Sn": 20.9, "O": 13.8, "Br": 32.9, "F": 13.9}}, "structure": {"cell": {"a": 5.684, "b": 12.614, "c": 5.716}, "sites": [["Sn", "8m", 0, 0.0982, 0.2163], ["O", "4a", 0.25, 0, 0], ["Br", "4g", 0, 0.25, 0.7712], ["F", "4b", 0.25, 0, 0.5]], "relaxed_in": "r²SCAN", "starting_structure": "a calculated one, made by putting other elements into a structure from the Materials Project or the Crystallography Open Database and relaxing it with the learned potential PET-OMat"}, "ground_state": {"method": "r²SCAN", "program": "our DFT code", "energy_above_hull_meV_per_atom": 34, "magnetic_order": "none"}, "run_times": {"this_property": ["Our DFT code, r²SCAN single point with Bader charges (10 atoms, 200 k-points): 29 s on 4 vCPUs (Intel Xeon)."]}}